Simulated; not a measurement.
{"material": "amorphous Pr₂Si₂O₇ on GaP", "family": "amorphous insulators on silicon, germanium and other cubic channels", "design": {"channel": "GaP", "host": "Pr", "guest": "Si", "share": 0.5, "nitrogen": 0}, "what": "one cell of amorphous Pr₂Si₂O₇", "formula": "Pr18O63Si18", "method": "Quenched from the melt with the learned potential PET-MAD, which also gave the vibrations, and relaxed with its cell in r²SCAN (our DFT code). The gap with vibrations is from one snapshot, so its difference from the gap at rest is noisy. A gap is at Γ. It passes over one filled level for every 20 anions, and up to as many empty ones that are spread over fewer than ten atoms. The optical permittivity is from r²SCAN in VASP.", "check_against_measurements": {"summary": "This method failed its check, against internal photoemission from one group on 12 channels and photoemission from seven groups on silicon. Between channels, a change in the insulator's conduction edge over the channel's valence edge was 0.68 eV off (root mean square), where 0.5 was allowed and predicting no change gives 0.70. A change of insulator was 0.69 eV off for electrons, against 0.64, and 0.87 for holes, against 0.92. Without silica, both were about twice as far off as predicting no change. Against internal photoemission, the conduction edges of insulators other than silica lay 0.5 eV too low on silicon, on average, and 0.5 eV too high on germanium. Barriers for holes were 0.7 eV too high on average, and Al₂O₃'s and HfO₂'s on silicon 0.9 to 2.3 eV too high. Nine of the alloy channels weren't compared, SiGe among them. The channel's gap, which the barrier for electrons subtracts, is unchecked, as are the density, the permittivity and the bonds.", "properties": {}}, "known_limit": "Where our DFT code holds a lanthanide's 4f shell in the core, it uses pslibrary's PAW files with an added f projector. That projector was set by agreement with VASP, so a repeat in VASP isn't wholly independent.", "caveats": ["The learned potential treated Pr as La. DFT has Pr with its 4f shell in the core, so the edges leave out any 4f levels.", "By our own rule, a cell is partly crystallised if its cations' strongest Bragg peak is over half a perfect crystal's. Glassy ones have 0.15 to 0.4 of it, and some lie between.", "The hybrid's gaps of these glasses can miss those of real films by about 2 eV either way. Silica's is 9.9 eV against a measured 8.9 (Afanas'ev and Stesmans, 2000)."], "quench_ps": 13.8, "partly_crystallised": false, "density_g_cm3": 4.639, "optical_permittivity_zz": 3.139, "gap_ev": {"r2scan": 4.679, "hse06": 5.697, "dielectric_dependent_pbe0": 7.072, "dielectric_dependent_pbe0_with_vibrations": 6.756}, "cations": {"Pr": {"anions_around": 7.222, "median_bond_angstrom": 2.487}, "Si": {"anions_around": 4.0, "median_bond_angstrom": 1.629}}, "largest_force_left_ev_angstrom": 0.029, "structure_from_learned_potential": {"lattice_angstrom": [[11.392, 0.0, 0.0], [0.0, 11.392, 0.0], [0.0, 0.0, 11.392]], "sites_fractional": [["O", 0.5871, 0.7851, 0.2953], ["Pr", 0.5318, 0.2491, 0.8804], ["Pr", 0.1979, 0.1542, 0.4444], ["Pr", 0.0895, 0.4201, 0.2031], ["O", 0.9612, 0.7239, 0.7209], ["O", 0.8531, 0.3692, 0.8669], ["O", 0.2047, 0.9553, 0.364], ["Pr", 0.1171, 0.7588, 0.8402], ["Pr", 0.5743, 0.8478, 0.8465], ["Si", 0.5432, 0.2041, 0.1718], ["O", 0.4057, 0.8801, 0.4947], ["O", 0.0845, 0.1792, 0.2501], ["Pr", 0.1237, 0.102, 0.0354], ["Si", 0.3477, 0.8339, 0.6152], ["O", 0.8078, 0.596, 0.8376], ["O", 0.813, 0.1013, 0.6447], ["O", 0.821, 0.5774, 0.6017], ["O", 0.7642, 0.8883, 0.1911], ["Si", 0.3789, 0.3461, 0.6185], ["O", 0.0286, 0.2377, 0.902], ["Si", 0.7062, 0.8749, 0.3167], ["Pr", 0.7817, 0.7153, 0.0503], ["O", 0.9139, 0.4059, 0.3446], ["O", 0.6417, 0.9756, 0.3949], ["O", 0.6423, 0.247, 0.0737], ["Si", 0.3336, 0.3412, 0.091], ["O", 0.4873, 0.3916, 0.5356], ["Si", 0.1456, 0.4423, 0.5476], ["O", 0.7516, 0.8776, 0.9451], ["Pr", 0.746, 0.3895, 0.1963], ["O", 0.3, 0.0819, 0.8737], ["O", 0.7833, 0.7975, 0.4096], ["Si", 0.0754, 0.6996, 0.1369], ["O", 0.9358, 0.0653, 0.121], ["O", 0.3597, 0.8484, 0.9327], ["O", 0.9203, 0.3257, 0.0955], ["O", 0.7205, 0.7562, 0.7042], ["Pr", 0.3913, 0.6413, 0.0249], ["O", 0.9889, 0.6161, 0.2185], ["O", 0.4207, 0.2291, 0.101], ["O", 0.983, 0.2276, 0.4923], ["O", 0.1676, 0.381, 0.4211], ["Si", 0.9618, 0.1046, 0.2545], ["O", 0.2832, 0.4562, 0.5963], ["O", 0.7531, 0.3104, 0.4732], ["O", 0.1968, 0.6288, 0.1243], ["Pr", 0.6083, 0.8182, 0.5462], ["O", 0.731, 0.6, 0.2558], ["O", 0.3046, 0.4019, 0.2146], ["Pr", 0.4017, 0.9426, 0.2832], ["O", 0.6051, 0.9948, 0.666], ["O", 0.6988, 0.1223, 0.8488], ["Si", 0.88, 0.2822, 0.4145], ["O", 0.3883, 0.4263, 0.9914], ["O", 0.0933, 0.8279, 0.2043], ["O", 0.1571, 0.1212, 0.6729], ["O", 0.109, 0.9733, 0.8469], ["O", 0.079, 0.3876, 0.6585], ["O", 0.5642, 0.2907, 0.2837], ["Pr", 0.3872, 0.4927, 0.3752], ["O", 0.5861, 0.5991, 0.4383], ["O", 0.853, 0.1853, 0.3062], ["O", 0.0949, 0.577, 0.5196], ["O", 0.5051, 0.0282, 0.9539], ["O", 0.7407, 0.4974, 0.0265], ["Si", 0.2122, 0.031, 0.7667], ["Si", 0.6012, 0.64, 0.3015], ["Si", 0.6875, 0.1045, 0.7069], ["Si", 0.8326, 0.6699, 0.7136], ["O", 0.2523, 0.6111, 0.8653], ["Pr", 0.7365, 0.0433, 0.0473], ["Si", 0.9617, 0.3501, 0.9616], ["O", 0.3036, 0.0043, 0.0931], ["Pr", 0.553, 0.1624, 0.4622], ["O", 0.3505, 0.2224, 0.5609], ["Pr", 0.6655, 0.4375, 0.6094], ["O", 0.3857, 0.1159, 0.3605], ["Pr", 0.9699, 0.2046, 0.7001], ["O", 0.9813, 0.9868, 0.3375], ["O", 0.2277, 0.7518, 0.5991], ["Pr", 0.8921, 0.6274, 0.4067], ["O", 0.496, 0.5845, 0.2245], ["O", 0.6406, 0.43, 0.8182], ["O", 0.2715, 0.6582, 0.39], ["O", 0.5786, 0.7036, 0.9868], ["O", 0.0088, 0.7343, 0.0158], ["O", 0.2076, 0.2961, 0.0436], ["Si", 0.7544, 0.4733, 0.8891], ["O", 0.3938, 0.3429, 0.7574], ["O", 0.4524, 0.7668, 0.6823], ["O", 0.6122, 0.2244, 0.6679], ["Si", 0.3703, 0.9859, 0.9686], ["Si", 0.0862, 0.8887, 0.3318], ["Pr", 0.2114, 0.4246, 0.8465], ["O", 0.564, 0.0675, 0.1936], ["O", 0.2917, 0.9361, 0.6976], ["O", 0.0461, 0.4628, 0.9686], ["O", 0.0666, 0.7781, 0.4265], ["Si", 0.1732, 0.6935, 0.4814]]}, "structure_after_r2scan": {"lattice_angstrom": [[11.385, 0.197, 0.061], [0.197, 11.231, 0.171], [0.061, 0.171, 11.343]], "sites_fractional": [["O", 0.58, 0.7866, 0.2971], ["Pr", 0.5425, 0.2528, 0.8807], ["Pr", 0.196, 0.1508, 0.452], ["Pr", 0.0915, 0.4218, 0.2017], ["O", 0.9536, 0.7247, 0.7054], ["O", 0.8583, 0.3659, 0.8675], ["O", 0.2026, 0.957, 0.3593], ["Pr", 0.0976, 0.7604, 0.8347], ["Pr", 0.5766, 0.8465, 0.8459], ["Si", 0.5544, 0.1977, 0.1688], ["O", 0.3974, 0.8858, 0.5029], ["O", 0.0848, 0.1814, 0.2514], ["Pr", 0.1276, 0.1042, 0.0415], ["Si", 0.3417, 0.827, 0.6222], ["O", 0.8141, 0.5973, 0.841], ["O", 0.8172, 0.1058, 0.6372], ["O", 0.8181, 0.5681, 0.6031], ["O", 0.7648, 0.8785, 0.1908], ["Si", 0.3793, 0.3382, 0.6184], ["O", 0.0403, 0.24, 0.9016], ["Si", 0.7005, 0.8725, 0.3155], ["Pr", 0.7794, 0.706, 0.0525], ["O", 0.9192, 0.4122, 0.3432], ["O", 0.6333, 0.9765, 0.3913], ["O", 0.6554, 0.2419, 0.0719], ["Si", 0.3376, 0.3427, 0.0891], ["O", 0.4825, 0.376, 0.5235], ["Si", 0.1475, 0.4393, 0.5469], ["O", 0.7531, 0.8711, 0.9385], ["Pr", 0.7505, 0.3829, 0.1995], ["O", 0.2904, 0.0805, 0.8738], ["O", 0.7736, 0.7924, 0.4138], ["Si", 0.0737, 0.7054, 0.1367], ["O", 0.9335, 0.0736, 0.1225], ["O", 0.3738, 0.8511, 0.9413], ["O", 0.9316, 0.3302, 0.0974], ["O", 0.7104, 0.7486, 0.7014], ["Pr", 0.3882, 0.644, 0.019], ["O", 0.9891, 0.6201, 0.2201], ["O", 0.4331, 0.2328, 0.0977], ["O", 0.9878, 0.2326, 0.4969], ["O", 0.1724, 0.3777, 0.4209], ["Si", 0.9609, 0.1119, 0.2551], ["O", 0.2844, 0.4548, 0.5932], ["O", 0.7571, 0.3242, 0.4764], ["O", 0.1967, 0.6322, 0.1234], ["Pr", 0.6004, 0.8194, 0.5451], ["O", 0.7271, 0.5945, 0.2618], ["O", 0.3064, 0.4023, 0.2123], ["Pr", 0.4037, 0.949, 0.2851], ["O", 0.6111, 0.9968, 0.6621], ["O", 0.7101, 0.1209, 0.8456], ["Si", 0.8839, 0.29, 0.419], ["O", 0.3884, 0.4311, 0.9865], ["O", 0.0907, 0.8354, 0.2001], ["O", 0.1445, 0.1109, 0.6726], ["O", 0.1009, 0.9721, 0.862], ["O", 0.084, 0.3852, 0.662], ["O", 0.5769, 0.2776, 0.2832], ["Pr", 0.3816, 0.491, 0.3724], ["O", 0.5749, 0.5983, 0.4441], ["O", 0.8538, 0.1963, 0.3105], ["O", 0.0927, 0.5756, 0.5157], ["O", 0.5059, 0.0377, 0.9391], ["O", 0.741, 0.4921, 0.0268], ["Si", 0.2018, 0.0254, 0.7743], ["Si", 0.5956, 0.638, 0.3052], ["Si", 0.6937, 0.1048, 0.7039], ["Si", 0.8286, 0.6654, 0.7092], ["O", 0.2481, 0.6217, 0.862], ["Pr", 0.7443, 0.0355, 0.0432], ["Si", 0.9699, 0.3533, 0.9607], ["O", 0.3126, 0.0104, 0.0956], ["Pr", 0.5487, 0.1616, 0.4695], ["O", 0.3462, 0.2103, 0.5763], ["Pr", 0.6533, 0.4426, 0.6054], ["O", 0.3847, 0.1249, 0.3613], ["Pr", 0.9652, 0.2118, 0.7053], ["O", 0.9766, 0.991, 0.3401], ["O", 0.2253, 0.745, 0.5993], ["Pr", 0.8944, 0.6251, 0.4088], ["O", 0.4935, 0.586, 0.2256], ["O", 0.6461, 0.4344, 0.8151], ["O", 0.2703, 0.6618, 0.3872], ["O", 0.5813, 0.6985, 0.9879], ["O", 0.0024, 0.739, 0.0163], ["O", 0.2135, 0.297, 0.043], ["Si", 0.7574, 0.4732, 0.8883], ["O", 0.4008, 0.346, 0.7565], ["O", 0.4516, 0.7606, 0.6874], ["O", 0.6117, 0.2276, 0.6692], ["Si", 0.3752, 0.9915, 0.9676], ["Si", 0.0845, 0.8923, 0.3294], ["Pr", 0.2171, 0.4301, 0.8451], ["O", 0.5683, 0.056, 0.1809], ["O", 0.2762, 0.9191, 0.7121], ["O", 0.0475, 0.4696, 0.9606], ["O", 0.0624, 0.7805, 0.4256], ["Si", 0.1711, 0.6937, 0.4805]]}, "run_times": ["r²SCAN and HSE06 on the channel's crystal in our DFT code (8 atoms): 15 s on 16 vCPUs (AMD EPYC).", "melt, quench and vibrations of the glass with PET-MAD, 6 runs (99 atoms): 2,233 to 3,428 s each on 4 vCPUs (AMD EPYC).", "r²SCAN relaxation of the glass in our DFT code, 6 runs (99 atoms): 174 to 683 s each on 16 vCPUs (AMD EPYC, Intel Xeon).", "levels of the glass in our DFT code, once with HSE06 and twice with dielectric-dependent PBE0, 6 runs (99 atoms): 172 to 386 s each on 16 vCPUs (AMD EPYC, Intel Xeon).", "melt and quench of the insulator on the channel with PET-MAD, 10 runs (221 atoms): 524 to 1,483 s each on 16 vCPUs (AMD EPYC, Intel Xeon).", "r²SCAN relaxation of the stack in our DFT code, 10 runs (221 atoms): 180 to 525 s each on 16 vCPUs (AMD EPYC, Intel Xeon)."]}